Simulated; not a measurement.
{"formula": "MoMn3N", "space_group": "Pm-3m", "property": "optical response and colour of a metal", "method": {"name": "r²SCAN", "program": "dft", "known_error": "In our tests on 21 metals, its reflectance near 633 nm missed the measured one by 4 percentage points in the median, but by 19 to 28 in copper, TiN and AuAl₂, and in an earlier test by 38 in VN."}, "notes": ["The spectrum is that of independent particles, without local fields or spin–orbit coupling. The free electrons' damping isn't calculated, but taken as 0.1 eV. The transitions between bands are smeared by 0.1 eV, and their lifetimes, which would smooth peaks and dips, are left out.", "A reflectance is a flat surface's at normal incidence, and the colour is that of its mirror reflection in daylight. They and ε are means over polarisations. The film is free-standing and has that mean ε, and the sunlight is AM1.5G. The sphere is far smaller than the wavelength, and a value for a range is a mean over photon energy.", "These are the figures of the magnetic order that is given, and can change much with that order. The plasma energy and colour can be far off if the moments are false. Its magnetic order, with its orbitals, has less symmetry than the structure, and so adds to any difference between polarisations. Domains, or warmth, would average that part out.", "The lowest plasmon is taken as the first energy at which ε₁ rises through zero with an ε₂ under 2, or under 5 if that zero is sharp. The strongest peak of energy loss can lie far higher. Over 8 eV ε₁ often grazes zero, so the plasmon can be many eV wide, and another zero could have counted. Its energy hasn't been tested against measurement.", "The remaining notes are on the crystal's structure and ground state.", "r²SCAN can give a metal moments that are too large, or that the real one lacks, and can choose the wrong order."], "caution": "The crystal's structure or ground state is in some doubt; see the notes after the results.", "structure": {"cell": {"a": 3.924}, "sites": [["Mo", "1a", 0, 0, 0], ["Mn", "3c", 0, 0.5, 0.5], ["N", "1b", 0.5, 0.5, 0.5]], "relaxed_in": "r²SCAN", "starting_structure": "a calculated one from the Alexandria database"}, "values": {"unscreened_plasma_energy_of_free_electrons_eV": 2.92, "polarisation_of_plasmon_and_onset": "in the direction in which the crystal conducts best", "lowest_plasmon_eV": 13.16, "interband_onset_eV": null, "reflectance_percent": {"450 nm": 52, "550 nm": 57, "633 nm": 57, "650 nm": 58}, "permittivity_at_633_nm": {"ε1": -1.4, "ε2": 23}, "interband_ε2": {"0.5 eV": 89, "0.75 eV": 65, "1 eV": 53, "1.25 eV": 39, "1.5 eV": 32, "2 eV": 22, "3 eV": 17, "5 eV": 8.4}, "plasmonic_quality_−ε1/ε2_at_633_nm": 0.06, "colour_CIELAB": {"L*": 80, "a*": -1, "b*": 3, "C*": 3}, "sunlight_absorbed_by_an_opaque_piece_percent": 39, "daylight_through_a_10_nm_film_percent": 20, "width_of_hyperbolic_range_eV": null, "absorption_of_a_small_sphere_in_water_um2_per_um3": {"400 to 700 nm": 13, "700 to 1350 nm": 4.0}, "mean_interband_ε2_from_800_to_2500_nm": 54}, "ground_state": {"method": "r²SCAN", "program": "dft", "energy_above_hull_meV_per_atom": 196, "magnetic_order": "antiferromagnetic", "kind_of_order_is_decided_in_this_method": false}, "notes_on_the_results": {"notes": ["The free electrons' plasma energy is 2.92 eV (3.2 along b, 3.2 along a and 2.3 along c). The plasmon is given for light polarised in the direction in which the crystal conducts best. That polarisation's ε₁ first rises through zero at 0.35 eV, but with an ε₂ of 96 that is too damped to count as a plasmon. The lowest zero that is sharp, or has little loss, is the plasmon at 13.16 eV.", "Up to 8 eV, the mean ε₂ of the transitions between bands has a local peak of 90 at 0.5 eV. For light polarised in the direction in which the crystal conducts best, the ε₂ of the transitions between bands is already over 1 at 0.3 eV, the lowest energy that is looked at, so no onset is given. A clear window, in which it stays under 1 just above the plasmon, is looked for only where the plasmon lies under 5 eV.", "At 633 nm, by axis, ε is −3.2 + 22i along a, −3.2 + 22i along b and 2.2 + 25i along c.", "The absorption of a small sphere of it in water has no strong, clear peak between 0.5 and 5 eV, but rises to 65 μm² per μm³ by 5 eV. The sphere's plasmon needs ε₁ near −3.5 and a small ε₂.", "From 1.02 eV to 2.27 eV, ε₁ is negative for one polarisation and positive for another, and that is the widest of several such stretches. But to count as hyperbolic it has to be larger in size than ε₂ in both, and no such range is 0.05 eV wide. Within that stretch it comes nearest at 1.32 eV, where ε is −5.8 + 37i along a and 4.6 + 37i along c.", "The order of its spins splits polarisations that the structure makes alike, so its contrast between polarisations and any hyperbolic range may owe something to that order, and aren't given as values.", "The remaining notes are on the crystal's structure and ground state.", "The magnetic order is undecided, since the lowest states are too close to rank with confidence.", "In its magnetic order, a distortion strains the crystal by up to 1.0% and shifts atoms by up to 0.02 Å, which is averaged out in the structure that is given."]}, "run_times": {"this_property": ["r²SCAN single point with independent-particle optics (10 atoms, 810 k-points, 405-point k-mesh for the optics, 145 bands, k·p interpolation between the k-points, spin-polarised): 91 s on 16 vCPUs (Intel Xeon)."]}}